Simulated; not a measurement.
{"formula": "RhCuGa4", "space_group": "I4_1/amd", "property": "electric field gradients and quadrupole couplings", "method": {"name": "r²SCAN", "program": "dft", "known_error": "In our tests on 74 crystals, 83 quadrupole couplings of various elements lay typically 10% from the measured ones, and within 25% four times in five, though small ones can be far off."}, "caution": "Some of these results are doubtful; see the notes after them.", "structure": {"origin_choice": 2, "cell": {"a": 5.779, "c": 11.691}, "sites": [["Rh", "4a", 0, 0.75, 0.125], ["Cu", "4b", 0, 0.25, 0.375], ["Ga", "16f", 0.2526, 0, 0]], "relaxed_in": "r²SCAN", "starting_structure": "a calculated one from the Alexandria database"}, "values": {"sites": null}, "ground_state": {"method": "r²SCAN", "program": "dft", "energy_above_hull_meV_per_atom": 40, "magnetic_order": "none"}, "notes_on_the_results": {"notes": ["The gradients are for atoms at rest. Vzz is the tensor's principal value of largest size, in 10²¹ V/m², and η its asymmetry. C_Q is the size of eQVzz/h, for ⁶³Cu, which has spin 3/2 and Q = −220 mb (Stone, IAEA, INDC(NDS)-0833, 2021). None is given as a value, since a gradient at Cu didn't settle.", "The gradient at Cu didn't settle, since its Vzz of about −0.31 changes by 0.09 on a coarser mesh of k-points.", "Vzz at other sites: Rh −0.25, Ga +3.42. Vzz at Rh is unsure, since it changes much with the k-points.", "At another element's site that isn't called unsure, a coarser mesh of k-points may change the gradient by up to a quarter, or by 0.04 × 10²¹ V/m² where it is small.", "The remaining notes are on the crystal's structure and ground state.", "The crystal's relaxation began in space group C2/c with 12 atoms in the primitive cell, and ended within 0.03 Å of the higher symmetry of space group I4_1/amd."]}, "run_times": {"this_property": ["r²SCAN single point with electric field gradients, 2 runs (12 atoms): 22 s (432 k-points) and 41 s (972 k-points) on 16 vCPUs (Intel Xeon)."]}}